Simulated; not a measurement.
{"formula": "Zn2VO4", "space_group": "C2/m", "property": "electric field gradients and quadrupole couplings", "method": {"name": "r²SCAN+U (U = 1 eV on V)", "program": "dft", "known_error": "In our tests on 74 crystals, none a known magnet or with a U, 83 quadrupole couplings lay typically 10% from the measured ones, but small ones can be far off, and in four salts with nearly degenerate d orbitals Fe's Mössbauer splittings were mostly 1.6 to 3 times too large."}, "notes": ["The gradients are for atoms at rest. Vzz is the tensor's principal value of largest size. A coupling is the size of eQVzz/h, for the isotope's tabulated quadrupole moment Q (Stone, IAEA, INDC(NDS)-0833, 2021). A site's number counts its element's sites in the structure's order.", "The gradients are those of the magnetic state, whose order, uneven filling of the orbitals or slight distortion can give a site a gradient or an asymmetry that the structure's symmetry forbids. Where it makes a site's atoms differ, the largest is given. An NQR line leaves out the hyperfine field of that order, which would split it.", "The remaining notes are on the crystal's structure and ground state.", "r²SCAN+U can choose the wrong magnetic order, or give one to a crystal that really has none.", "A U can give moments to a compound with one d electron that really has none, as it does the metal SrVO₃, and VO₂, whose ions really pair."], "caution": "The crystal's structure or ground state is in some doubt; see the notes after the results.", "structure": {"cell": {"a": 10.351, "b": 3.064, "c": 5.082, "beta": 114.78}, "sites": [["Zn", "4i", 0.3168, 0, 0.3391], ["V", "2a", 0, 0, 0], ["O", "4i", 0.1265, 0, 0.3917], ["O", "4i", 0.3902, 0, 0.0557]], "relaxed_in": "r²SCAN+U (U = 1 eV on V)", "starting_structure": "a calculated one from the Alexandria database"}, "values": {"sites": {"Zn": {"Vzz_1e21_V_per_m2": -7.61, "asymmetry": 0.76, "isotope": "67Zn", "quadrupole_coupling_size_MHz": 22.4, "highest_NQR_line_MHz": 6.18}, "V": {"Vzz_1e21_V_per_m2": 3.65, "asymmetry": 0.63, "Vzz_axis": "towards a neighbouring O", "isotope": "51V", "quadrupole_coupling_size_MHz": 4.59, "highest_NQR_line_MHz": 0.943}, "O1": {"Vzz_1e21_V_per_m2": 1.89, "asymmetry": 0.1, "isotope": "17O", "quadrupole_coupling_size_MHz": 1.17, "highest_NQR_line_MHz": 0.35}, "O2": {"Vzz_1e21_V_per_m2": -3.83, "asymmetry": 0.57, "isotope": "17O", "quadrupole_coupling_size_MHz": 2.37, "highest_NQR_line_MHz": 0.673}}}, "ground_state": {"method": "r²SCAN+U", "program": "dft", "energy_above_hull_meV_per_atom": 73, "magnetic_order": "ferromagnetic"}, "notes_on_the_results": {"notes": ["By Löwdin's projections, V's d orbitals hold 3.13 electrons, and dxy + dx²−y² − (dxz + dyz)/2 − dz² is +0.55, with z along the axis of Vzz. These counts move charge from anions to cations, so they compare only between sites with like neighbours, and to about 0.03 electron. A positive imbalance makes Vzz more positive, but uneven p orbitals, which aren't counted, often outweigh it.", "The remaining notes are on the crystal's structure and ground state.", "The crystal's relaxation moved far from the starting structure.", "Another structure of this formula, one from the Materials Project in space group Imma, lies 52 meV per atom below the crystal.", "The electrons with a U may settle in several states, and this is the lowest that a search found in this cell."]}, "run_times": {"this_property": ["r²SCAN+U single point with electric field gradients (7 atoms, 576 k-points, spin-polarised): 42 s on 4 vCPUs (AMD EPYC).", "r²SCAN+U single point (7 atoms, 576 k-points, spin-polarised): 44 s on 4 vCPUs (AMD EPYC).", "Together these used 5.7 vCPU-minutes."]}}